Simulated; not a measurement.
{"formula": "PbZrO3", "space_group": "P4mm", "property": "Seebeck coefficient against doping and temperature", "of": {"carriers": "holes"}, "method": {"name": "Boltzmann equation at a constant relaxation time, on r²SCAN's bands with spin–orbit coupling", "program": "The DFT code and BoltzTraP2 26.3.1", "known_error": "In our only tests with gaps over 1 eV in r²SCAN, on three oxides and TiCoSb, whose gaps reach 2.2 eV, it fell short of all 14 measured coefficients, typically by a third."}, "notes": ["BoltzTraP2 interpolated the bands from 192 k-points that symmetry leaves distinct, and misses further points near the edges by about 1 meV.", "Each mass is that of one parabolic band with as many holes and the same conductivity or Seebeck coefficient.", "The values without an axis are for grains of all orientations side by side.", "While one sign of carrier conducts, the coefficient depends on how the relaxation time changes with energy, and not on its length. The second set of values has scattering in proportion to the density of states, which in doped crystals missed measurements by more, nearly always falling short, and sometimes had the wrong sign.", "Doping only moves the Fermi level in the static crystal's bands, which is crude at 10²¹ per cm³. Phonon drag and polarons are left out, and whether the crystal can be so doped or so heated isn't calculated.", "The remaining notes are on the crystal's structure and ground state.", "The gap in r²SCAN is typically 20 to 30% too narrow, by our tests.", "With spin–orbit coupling a gap in r²SCAN is usually too narrow, so it needn't be nearer the real one than the gap without."], "caution": "Some of these results are doubtful; see the notes after them.", "structure": {"cell": {"a": 4.134, "c": 4.281}, "sites": [["Pb", "1a", 0, 0, 0], ["Zr", "1b", 0.5, 0.5, 0.4279], ["O", "1b", 0.5, 0.5, 0.8878], ["O", "2c", 0.5, 0, 0.3483]], "relaxed_in": "r²SCAN", "starting_structure": "a calculated one from the Open Quantum Materials Database"}, "values": {"net_doping_per_cm3": [1e+18, 1e+19, 1e+20, 1e+21], "seebeck_coefficient_microvolt_per_K": {"300 K": [509, 313, 134, 40], "600 K": [604, 406, 217, 95], "900 K": [679, 481, 290, 147]}, "seebeck_coefficient_with_scattering_by_density_of_states_microvolt_per_K": {"300 K": [460, 265, 93, -1], "600 K": [544, 347, 158, 11], "900 K": [598, 400, 207, 40]}, "seebeck_coefficient_by_axis_microvolt_per_K": {"a": {"300 K": [510, 313, 134, 39], "600 K": [603, 405, 216, 90], "900 K": [675, 477, 285, 140]}, "c": {"300 K": [507, 311, 135, 43], "600 K": [607, 409, 222, 114], "900 K": [695, 498, 308, 176]}}, "conductivity_over_relaxation_time_1e18_per_ohm_m_s": {"300 K": [0.042, 0.42, 4.0, 30], "600 K": [0.038, 0.38, 3.7, 28], "900 K": [0.032, 0.32, 3.1, 25]}, "conductivity_over_relaxation_time_by_axis_1e18_per_ohm_m_s": {"a": {"300 K": [0.051, 0.51, 5.0, 37], "600 K": [0.047, 0.47, 4.5, 34], "900 K": [0.04, 0.39, 3.8, 29]}, "c": {"300 K": [0.022, 0.22, 2.1, 16], "600 K": [0.02, 0.2, 2.0, 16], "900 K": [0.018, 0.18, 1.7, 15]}}, "fermi_level_below_the_valence_band_top_eV": {"300 K": [-0.09, -0.03, 0.06, 0.27], "600 K": [-0.24, -0.12, 0.02, 0.24], "900 K": [-0.41, -0.23, -0.05, 0.19]}, "conductivity_mass_in_electron_masses": {"300 K": [0.68, 0.68, 0.7, 0.93], "600 K": [0.74, 0.74, 0.76, 1.0], "900 K": [0.87, 0.87, 0.9, 1.1]}, "seebeck_mass_in_electron_masses": {"300 K": [1.1, 1.1, 1.1, 1.3], "600 K": [1.2, 1.2, 1.2, 1.7], "900 K": [1.4, 1.4, 1.5, 2.0]}, "highest_power_factor_over_relaxation_time_1e10_W_per_m_K2_s": {"300 K": 7.3, "600 K": 25, "900 K": 53}, "doping_at_that_power_factor_per_cm3": {"300 K": 1e+20, "600 K": 1e+21, "900 K": 1e+21}, "seebeck_coefficient_at_that_power_factor_microvolt_per_K": {"300 K": 137, "600 K": 95, "900 K": 147}, "with_a_coefficient_of_at_least_100_microvolt_per_K": {"highest_power_factor_over_relaxation_time_1e10_W_per_m_K2_s": {"600 K": 23}, "doping_at_that_power_factor_per_cm3": {"600 K": 8e+20}, "seebeck_coefficient_at_that_power_factor_microvolt_per_K": {"600 K": 101}}, "gap_of_these_bands_eV": 2.32}, "ground_state": {"method": "r²SCAN", "program": "dft", "energy_above_hull_meV_per_atom": 48, "magnetic_order": "none"}, "notes_on_the_results": {"notes": ["The bands have a gap of 2.32 eV, against a gap of 2.60 eV without spin–orbit coupling.", "Within 0.3 eV of their top, the valence bands have maxima at X (2 valleys). Valleys with a barrier of under 15 meV between them count as one.", "The highest power factor is sought among the dopings of 10¹⁷ to 10²¹ per cm³ that give the coefficient the carriers' own sign, and leave the Fermi level within 0.5 eV of the gap. At 600 and 900 K it is still rising at one of those limits. At 600 K its coefficient is under 100 μV/K in size, so the carriers' own conduction of heat would leave a poor thermoelectric.", "The remaining notes are on the crystal's structure and ground state.", "Another structure of this formula, a measured one (COD 2003071) in space group Pbam, lies 14 meV per atom below the crystal."]}, "run_times": {"this_property": ["r²SCAN+SOC single point with band energies, 3 runs (5 atoms, 128 k-points): from 12 s (bands at 3 k-points) to 18 s (bands at 62 k-points) on 4 vCPUs (AMD EPYC), summing to 45 s.", "r²SCAN+SOC single point with band energies (5 atoms, 128 k-points, bands at 104 k-points): 10 s on 16 vCPUs (AMD EPYC).", "BoltzTraP2, band interpolation and Boltzmann transport (5 atoms, 8 bands, 192 irreducible k-points): 16 s on 4 vCPUs (Intel Xeon).", "BoltzTraP2, band interpolation and search for valleys (5 atoms, 8 bands, 192 irreducible k-points): 17 s on 4 vCPUs (Intel Xeon).", "Together these used 7.9 vCPU-minutes."]}}